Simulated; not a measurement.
{"formula": "PdSe2", "space_group": "Pnnm", "property": "Bader charges", "method": {"name": "r²SCAN, with Bader's analysis of the density", "program": "our DFT code", "known_error": "In our tests on over 100 crystals, our DFT code's and VASP's mean charges of an element differed by 0.01 e in the median, and by about 0.3 e at most, in perchlorates, where our DFT code's match a calculation with all the electrons."}, "notes": ["A Bader charge is not an oxidation state: in a salt it's usually smaller, and in an alloy it also counts how the atoms share the space.", "Our own script averages the atoms' charges, and gives any maximum of the density on a bond between two like atoms of a non-metal or metalloid to those atoms.", "Electrons between the atoms, as in an electride, count as an atom's unless the density has a maximum there."], "caution": "The crystal's structure or ground state is in some doubt; see the notes after the results.", "values": {"mean_charges_e": {"Pd": 0.21, "Se": -0.11}, "mean_basin_volumes_Å3": {"Pd": 17.3, "Se": 22.6}}, "structure": {"cell": {"a": 5.122, "b": 6.141, "c": 3.969}, "sites": [["Pd", "2a", 0, 0, 0], ["Se", "4g", 0.1899, 0.3861, 0]], "relaxed_in": "r²SCAN", "starting_structure": "a calculated one from the Open Quantum Materials Database"}, "ground_state": {"method": "r²SCAN", "program": "our DFT code", "energy_above_hull_meV_per_atom": 51, "magnetic_order": "none"}, "notes_on_the_results": {"notes": ["The remaining notes are on the crystal's structure and ground state.", "The crystal lies 51 meV per atom above another structure of this formula, a measured one (COD 1539273) in space group Pbca."]}, "run_times": {"this_property": ["Our DFT code, r²SCAN single point with Bader charges (6 atoms, 672 k-points): 28 s on 4 vCPUs (Intel Xeon)."]}}